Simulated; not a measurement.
{"formula": "C6H12Li2O12S2", "space_group": "P-1", "property": "Bader charges", "method": {"name": "r²SCAN+rVV10, with Bader's analysis of the density", "program": "our DFT code", "known_error": "In our tests on over 100 crystals, our DFT code's and VASP's mean charges of an element differed by 0.01 e in the median, and by about 0.3 e at most, in perchlorates, where our DFT code's match a calculation with all the electrons."}, "notes": ["Sites are numbered by element in the order of the structure's list, and are given only where an element's atoms differ by 0.05 e or more.", "A Bader charge is not an oxidation state: in a salt it's usually smaller, and in an alloy it also counts how the atoms share the space.", "Our own script averages the atoms' charges, and gives any maximum of the density on a bond between two like atoms of a non-metal or metalloid to those atoms.", "The remaining notes are on the crystal's structure and ground state.", "The gap in r²SCAN+rVV10 is typically 20 to 30% too narrow, by our tests."], "values": {"mean_charges_e": {"Li": 0.92, "H": 0.54, "C": 0.15, "O": -1.34, "S": 3.39}, "charges_of_unlike_sites_e": {"H1": 0.62, "H2": 0.62, "H3": 0.65, "H4": 0.62, "H5": 0.65, "H6": 0.11, "C1": -0.17, "C2": 0.57, "C3": 0.05, "O1": -1.42, "O2": -1.42, "O3": -1.26, "O4": -1.42, "O5": -1.25, "O6": -1.26}, "mean_basin_volumes_Å3": {"Li": 3.1, "H": 2.4, "C": 9.7, "O": 16.4, "S": 5.0}}, "structure": {"cell": {"a": 6.196, "b": 7.092, "c": 8.088, "alpha": 72.7, "beta": 69.34, "gamma": 66.55}, "sites": [["Li", "2i", 0.1975, 0.318, 0.0997], ["H", "2i", 0.0928, 0.0071, 0.3101], ["H", "2i", 0.1787, 0.0953, 0.4203], ["H", "2i", 0.2849, 0.6739, 0.8733], ["H", "2i", 0.3489, 0.6967, 0.0837], ["H", "2i", 0.3609, 0.9042, 0.9478], ["H", "2i", 0.4679, 0.2195, 0.3959], ["C", "2i", 0.3409, 0.3938, 0.6075], ["C", "2i", 0.3581, 0.5504, 0.6691], ["C", "2i", 0.4816, 0.3425, 0.4407], ["O", "2i", 0.1084, 0.5684, 0.2243], ["O", "2i", 0.1454, 0.1112, 0.6552], ["O", "2i", 0.2026, 0.0796, 0.2992], ["O", "2i", 0.1996, 0.1686, 0.9173], ["O", "2i", 0.2183, 0.5919, 0.8348], ["O", "2i", 0.4336, 0.751, 0.9633], ["S", "2i", 0.1301, 0.2664, 0.7476]], "relaxed_in": "r²SCAN+rVV10", "starting_structure": "a measured one from the Crystallography Open Database"}, "ground_state": {"method": "r²SCAN+rVV10", "program": "our DFT code", "energy_above_hull_meV_per_atom": 104, "magnetic_order": "none"}, "notes_on_the_results": {"notes": ["The remaining notes are on the crystal's structure and ground state.", "Its volume ends 6% smaller than in the measured structure from which it began. The calculation leaves out thermal and zero-point expansion."]}, "run_times": {"this_property": ["Our DFT code, r²SCAN+rVV10 single point with Bader charges (34 atoms, 120 k-points): 23 s on 16 vCPUs (AMD EPYC)."]}}